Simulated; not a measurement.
{"formula": "Mg2Ir2Al", "space_group": "P4/mbm", "property": "plasma frequency and Fermi velocity", "method": {"name": "r²SCAN", "program": "The DFT code and BoltzTraP2 26.3.1", "known_error": "In our tests on 28 metals, its plasma frequencies missed the measured ones by 13% in the median and were mostly too high, most of all in the magnets Fe and FeSn, at 1.7 and 2.6 times the measured."}, "notes": ["BoltzTraP2 interpolated the bands from 315 irreducible k-points. The sums over the Fermi surface are at 300 K, without spin–orbit coupling. The plasma frequency is Drude's, unscreened. All electrons are taken to have one mean free path λ, which isn't calculated. Correlations that make electrons heavier are left out."], "structure": {"cell": {"a": 6.306, "c": 4.207}, "sites": [["Mg", "4g", 0.1658, 0.6658, 0], ["Ir", "4h", 0.3604, 0.8604, 0.5], ["Al", "2b", 0, 0, 0.5]], "relaxed_in": "r²SCAN", "starting_structure": "a calculated one from the Alexandria database"}, "values": {"plasma_frequency_eV": 4.04, "rms_fermi_velocity_1e5_m_per_s": 8.24, "resistivity_times_mean_free_path_1e-16_ohm_m2": 27.1, "lowest_plasma_frequency_eV": 2.65, "highest_plasma_frequency_eV": 5.91, "resistivity_times_mean_free_path_along_best_axis_1e-16_ohm_m2": 13.2, "resistivity_times_mean_free_path_along_worst_axis_1e-16_ohm_m2": 57.6}, "ground_state": {"method": "r²SCAN", "program": "dft", "energy_above_hull_meV_per_atom": 84, "magnetic_order": "none"}, "notes_on_the_results": {"notes": ["The plasma frequency is 2.65 eV in the ab plane and 5.91 along c, with a root mean square of 4.04. On their own k-mesh, these sums have 0.15 states per eV and atom at the Fermi level.", "The resistivity times λ is 57.6 × 10⁻¹⁶ Ω m² in the ab plane and 13.2 along c, with a harmonic mean of 27.1."]}, "run_times": {"this_property": ["r²SCAN single point with band energies (10 atoms, 300 k-points, bands at 58 k-points): 11 s on 4 vCPUs (Intel Xeon).", "r²SCAN single point with band energies, 4 runs (10 atoms, 300 k-points): from 6 s (bands at 135 k-points) to 11 s (bands at 320 k-points) on 16 vCPUs (AMD EPYC), summing to 37 s.", "BoltzTraP2, band interpolation and Boltzmann transport, 3 runs (10 atoms, 4 bands): from 6 s (135 irreducible k-points) to 7 s (315 irreducible k-points) on 4 vCPUs (AMD EPYC), summing to 20 s.", "Together these used 12 vCPU-minutes."]}}